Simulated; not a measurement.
{"formula": "SbO2F", "space_group": "Cc", "property": "effective masses", "method": {"name": "r²SCAN without spin–orbit coupling or phonons, as the bare bands' conductivity masses, averaged over each edge's carriers at 300 K", "program": "The DFT code and BoltzTraP2 26.3.1", "known_error": "We have no test on bands as narrow as its holes', whose masses depend strongly on the functional, and whose real carriers often hop as small polarons, while in our tests the electrons' masses of 12 semiconductors were 8% off HSE06's."}, "notes": ["A carrier's mass is the harmonic mean over directions.", "The distance to the next band is the least at one k-point, among the states within 0.1 eV of the edge.", "Coordinates of k are in the reciprocal axes of the conventional cell.", "The remaining notes are on the crystal's structure and ground state.", "The gap in r²SCAN is typically 20 to 30% too narrow, by our tests."], "caution": "The crystal's structure or ground state is in some doubt; see the notes after the results.", "values": {"electron_mass_mₑ": 0.49, "electron_masses_by_direction_mₑ": {"at 25° from the normal to the ab plane": 0.41, "along b": 0.51, "at 4° from [10−1]": 0.57}, "electron_density_of_states_mass_mₑ": 0.48, "effective_density_of_conduction_states_at_300_K_per_cm3": 8.4e+18, "conduction_bottom_at": "Γ", "distance_to_the_next_conduction_band_eV": "over 5", "hole_mass_mₑ": 6.3, "hole_masses_by_direction_mₑ": {"at 12° from c": 4.0, "at 12° from the normal to the bc plane": 8.1, "along b": 10}, "hole_density_of_states_mass_mₑ": 8.6, "effective_density_of_valence_states_at_300_K_per_cm3": 6.3e+20, "valence_top_at": "near k = (0, 0.29, 0)", "distance_to_the_next_valence_band_eV": 0.0}, "structure": {"cell": {"a": 8.618, "b": 5.17, "c": 5.468, "beta": 124.58}, "sites": [["Sb", "4a", 0, 0.2185, 0], ["O", "4a", 0.0665, 0.0781, 0.7489], ["O", "4a", 0.2403, 0.3804, 0.2622], ["F", "4a", 0.4315, 0.0559, 0.7495]], "relaxed_in": "r²SCAN", "starting_structure": "a calculated one from the Materials Project"}, "ground_state": {"method": "r²SCAN", "program": "dft", "energy_above_hull_meV_per_atom": 24, "magnetic_order": "none"}, "notes_on_the_results": {"notes": ["Electrons, whose edge lies at Γ: 0.41 mₑ at 25° from the normal to the ab plane, 0.51 along b and 0.57 at 4° from [10−1], with a harmonic mean of 0.49. Their density-of-states mass, with all bands and valleys, is 0.48 mₑ. At the edge's own wavevector, the next band lies 5.89 eV higher. Among the states within 0.1 eV of the edge, that vertical distance falls to about 5.45 eV.", "The remaining notes are on the crystal's structure and ground state.", "The crystal lies 24 meV per atom above another structure of this formula, one from our own calculations in space group P2_1/c, whose strongest bonds, judged by their lengths, form layers."]}, "run_times": {"this_property": ["r²SCAN single point with band energies, 3 runs (8 atoms, 100 k-points): from 8 s (bands at 1 k-point) to 53 s (bands at 181 k-points) on 4 vCPUs, summing to 75 s.", "r²SCAN single point with band energies, 3 runs (8 atoms, 100 k-points): from 8 s to 16 s (both of those: bands at 320 k-points) on 16 vCPUs (AMD EPYC), summing to 36 s.", "BoltzTraP2, band interpolation and Boltzmann transport (8 atoms, 4 bands, 591 irreducible k-points): 13 s on 4 vCPUs (AMD EPYC).", "Together these used 15 vCPU-minutes."]}}